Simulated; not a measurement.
{"material": "amorphous Hf₈₁Al₁₉ oxide", "family": "amorphous high-κ oxides", "design": {"base": "Hf", "second": "Al", "second_percent": 19, "third": null, "third_percent": 0, "fourth": null, "fourth_percent": 0, "nitrogen": 0}, "nominal_atomic_percent": {"Al": 6.54, "Hf": 27.88, "O": 65.58}, "method": "One cell of this glass, which learned potentials quenched from the melt and DFT then relaxed. One cell's values scatter about the glass's. Springs kept the hot anions from pairing. So fast a quench leaves more disorder than a real glass has, and the composition may really crystallise or unmix. VASP then calculated the cells in r²SCAN+rVV10 at one k-point, without spin. A cell counts as relaxed if no force is over 0.15 eV/Å. A learned potential proposes how the ions follow a strain or a field, and directions in which it slides are pinned. That can leave one cell's modulus a fifth too high. The moduli are Voigt's averages, an upper bound. Neighbours are counted within 1.32 times the cation's usual distance to its three nearest anions, and their means are over the cations. The mean bond length averages each kind of bond's median. The formation energy is from the elements' crystals and molecules, whose runs had their own cutoff and k-meshes, with no correction. The electrons' responses are plain r²SCAN's. The spectrum is of independent electrons on a finer mesh, with the empty bands raised by HSE06's shift. Tauc's line is fitted where α is 30,000 to 200,000 per cm, and no gap is given where it ends well below the cells' lowest transitions. The index is at 633 nm, from ε∞ in a finite field, with that spectrum's dispersion.", "check_against_measurements": {"summary": "Against measurements on dense films and bulk glasses of oxides and oxynitrides, this method's mean error, and its root-mean-square error in a change, were: density 1% low and 5% (45 cases); Young's modulus 18% low and 21% (29 cases); index 1% high and 3% (34 cases); dielectric constant κ 3% low and 37% (76 cases); Tauc gap 13% low and 23% (31 cases, and 1 with no value). Over amorphous materials of all sorts, they were 1% high and 2% for 50 bond lengths, and 1% high and 13% for 53 coordination numbers. No formation energy or thermal conductivity was compared.", "properties": {"density": {"bar": "met", "least_change_taken_as_resolved": "12%"}, "Young's modulus": {"bar": "missed, with an error in a change of 21% (23% among films), against a bar of 11% and 64% for predicting no change", "least_change_taken_as_resolved": "26%"}, "refractive index": {"bar": "missed, with an error in a change of 4.1% among films, against a bar of 3.5% and 19% for predicting no change", "least_change_taken_as_resolved": "7%"}, "dielectric constant κ": {"bar": "missed, with an error in a change of 37% (45% among films), against a bar of 15% and 90% for predicting no change", "least_change_taken_as_resolved": "57%"}, "Tauc gap": {"bar": "missed, with an error in a change of 23%, against a bar of 9% and 39% for predicting no change", "least_change_taken_as_resolved": "26%"}, "mean bond length": {"bar": "missed, with an error in a change of 2.7% among films, against a bar of 2% and 22% for predicting no change", "least_change_taken_as_resolved": "4%"}, "mean coordination number": {"bar": "missed, with an error in a change of 13% (15% among films), against a bar of 10% and 69% for predicting no change", "least_change_taken_as_resolved": "17%"}}}, "atoms_in_the_cell": {"Al": 8, "Hf": 28, "O": 68}, "density_g_per_cm3": 8.959, "youngs_modulus_gpa": 169.687, "mean_coordination": 6.361, "mean_bond_length_angstrom": 2.079, "formation_energy_ev_per_atom": -3.644, "static_dielectric_constant": 19.292, "refractive_index": 2.075, "tauc_gap_ev": 5.506, "bulk_modulus_gpa": 143.862, "shear_modulus_gpa": 65.093, "electronic_dielectric_constant": 4.191, "hse06_gap_between_levels_at_gamma_ev": 5.409, "failures": [], "structure_from_the_learned_potential": {"cubic_cell_side_angstrom": 10.537, "positions_angstrom": {"Al": [[10.505, 0.01, 6.66], [1.811, 3.623, 2.527], [2.729, 5.362, 7.825], [7.367, 0.23, 2.41], [6.076, 5.533, 3.3], [1.395, 7.597, 9.714], [5.984, 4.006, 0.658], [6.72, 1.348, 9.846]], "Hf": [[3.317, 1.836, 7.457], [8.108, 5.137, 6.24], [7.28, 7.424, 0.386], [6.007, 2.783, 4.156], [1.614, 4.062, 10.192], [2.596, 9.081, 2.055], [6.608, 7.816, 7.592], [2.791, 8.788, 7.175], [1.294, 4.29, 5.468], [3.837, 6.278, 4.507], [5.889, 3.881, 8.029], [6.983, 1.1, 6.643], [3.994, 6.206, 0.626], [9.563, 1.984, 4.399], [10.003, 7.752, 5.987], [4.91, 9.812, 4.935], [4.673, 9.273, 9.859], [2.208, 1.043, 4.324], [9.047, 9.869, 9.394], [9.917, 9.137, 2.169], [8.695, 5.02, 2.358], [1.497, 0.495, 9.714], [7.557, 7.956, 3.817], [0.95, 6.405, 2.883], [9.331, 5.533, 9.219], [4.225, 1.469, 1.516], [9.733, 1.832, 1.008], [10.117, 2.755, 7.895]], "O": [[3.227, 10.297, 8.571], [1.189, 4.184, 7.744], [5.202, 1.331, 5.256], [5.749, 5.582, 10.417], [8.349, 5.482, 0.444], [6.319, 5.722, 7.184], [7.786, 6.848, 8.941], [2.718, 7.494, 3.289], [0.031, 10.503, 0.709], [8.465, 4.026, 8.031], [4.524, 5.845, 2.477], [7.906, 0.865, 0.586], [2.963, 0.017, 0.641], [6.677, 3.111, 9.847], [5.989, 1.44, 2.5], [8.993, 2.97, 2.514], [6.781, 8.988, 9.419], [9.172, 0.56, 2.768], [5.259, 8.029, 0.801], [0.145, 4.718, 2.292], [3.147, 2.356, 2.987], [0.576, 6.051, 9.949], [0.389, 6.293, 4.883], [1.096, 1.072, 7.609], [3.166, 0.105, 5.968], [7.804, 9.038, 1.949], [6.618, 4.064, 2.3], [7.613, 1.668, 4.629], [3.854, 8.158, 5.619], [7.114, 6.601, 2.299], [0.787, 9.193, 9.188], [6.787, 3.289, 6.301], [2.089, 7.118, 8.08], [4.421, 3.223, 0.742], [7.909, 7.332, 5.887], [9.156, 8.319, 0.111], [2.462, 2.318, 9.301], [10.014, 1.255, 9.394], [3.977, 3.879, 7.632], [9.844, 3.684, 5.777], [6.298, 9.68, 6.528], [5.751, 7.102, 4.364], [0.948, 7.967, 1.477], [1.206, 2.53, 1.085], [2.796, 5.602, 6.102], [9.152, 1.363, 6.624], [2.27, 4.913, 3.787], [9.493, 6.989, 2.725], [2.959, 7.962, 0.039], [3.79, 10.323, 3.26], [10.135, 3.628, 9.879], [0.355, 0.658, 5.058], [1.228, 10.087, 3.008], [0.987, 9.029, 6.318], [5.328, 0.541, 10.499], [5.392, 1.765, 7.902], [9.39, 8.826, 4.34], [2.471, 2.613, 5.784], [2.324, 5.014, 1.317], [7.786, 5.089, 4.255], [4.684, 8.073, 8.193], [3.14, 5.263, 9.526], [9.666, 6.153, 7.236], [7.64, 0.706, 8.528], [0.875, 2.774, 3.856], [6.593, 9.761, 3.835], [5.103, 4.537, 4.511], [9.297, 9.326, 7.447]]}}, "structure_relaxed_by_dft": {"cubic_cell_side_angstrom": 10.531, "positions_angstrom": {"Al": [[10.502, 0.0, 6.652], [1.814, 3.621, 2.532], [2.718, 5.356, 7.824], [7.365, 0.241, 2.411], [6.076, 5.541, 3.303], [1.387, 7.587, 9.709], [5.982, 4.014, 0.659], [6.719, 1.353, 9.829]], "Hf": [[3.313, 1.833, 7.452], [8.108, 5.115, 6.23], [7.266, 7.425, 0.39], [5.982, 2.782, 4.154], [1.616, 4.057, 10.191], [2.604, 9.069, 2.05], [6.611, 7.802, 7.58], [2.795, 8.784, 7.176], [1.29, 4.286, 5.464], [3.836, 6.274, 4.508], [5.881, 3.873, 8.02], [6.982, 1.087, 6.622], [3.984, 6.204, 0.633], [9.56, 1.971, 4.388], [10.006, 7.737, 5.992], [4.911, 9.791, 4.924], [4.679, 9.275, 9.846], [2.206, 1.035, 4.318], [9.03, 9.862, 9.398], [9.915, 9.137, 2.167], [8.691, 5.019, 2.356], [1.492, 0.488, 9.71], [7.563, 7.957, 3.818], [0.948, 6.4, 2.875], [9.315, 5.52, 9.215], [4.215, 1.47, 1.501], [9.728, 1.842, 0.99], [10.104, 2.737, 7.888]], "O": [[3.231, 10.294, 8.567], [1.178, 4.176, 7.747], [5.203, 1.315, 5.263], [5.749, 5.596, 10.421], [8.337, 5.48, 0.447], [6.32, 5.717, 7.191], [7.79, 6.856, 8.938], [2.707, 7.486, 3.29], [0.023, 10.502, 0.701], [8.452, 4.014, 8.032], [4.526, 5.859, 2.486], [7.903, 0.857, 0.574], [2.962, 0.01, 0.634], [6.669, 3.115, 9.846], [5.982, 1.444, 2.481], [8.982, 2.97, 2.496], [6.783, 8.997, 9.41], [9.167, 0.561, 2.768], [5.247, 8.041, 0.811], [0.149, 4.704, 2.305], [3.161, 2.363, 2.994], [0.573, 6.038, 9.95], [0.378, 6.275, 4.883], [1.094, 1.067, 7.604], [3.172, 0.094, 5.965], [7.794, 9.04, 1.944], [6.608, 4.067, 2.306], [7.604, 1.692, 4.613], [3.838, 8.146, 5.61], [7.113, 6.604, 2.3], [0.782, 9.183, 9.187], [6.781, 3.294, 6.284], [2.079, 7.109, 8.069], [4.414, 3.241, 0.747], [7.916, 7.319, 5.889], [9.153, 8.305, 0.122], [2.45, 2.31, 9.299], [10.007, 1.244, 9.381], [3.964, 3.87, 7.636], [9.834, 3.674, 5.775], [6.292, 9.663, 6.519], [5.758, 7.124, 4.372], [0.949, 7.968, 1.475], [1.213, 2.531, 1.096], [2.793, 5.587, 6.102], [9.145, 1.349, 6.597], [2.272, 4.909, 3.79], [9.489, 6.997, 2.727], [2.953, 7.953, 0.031], [3.799, 10.314, 3.25], [10.124, 3.608, 9.878], [0.364, 0.65, 5.055], [1.236, 10.097, 2.991], [0.988, 9.019, 6.321], [5.325, 0.554, 10.485], [5.398, 1.765, 7.893], [9.401, 8.818, 4.347], [2.462, 2.601, 5.785], [2.319, 5.022, 1.326], [7.784, 5.101, 4.247], [4.682, 8.069, 8.187], [3.136, 5.263, 9.523], [9.663, 6.135, 7.239], [7.645, 0.727, 8.51], [0.879, 2.763, 3.851], [6.616, 9.777, 3.847], [5.109, 4.555, 4.521], [9.288, 9.323, 7.444]]}}, "run_times": ["melt and quench on the learned potential PET-MAD-S 1.6, 6 runs (96 to 104 atoms): 3,238 to 9,272 s each on 4 vCPUs (AMD EPYC, Intel Xeon).", "r²SCAN+rVV10 relaxation in VASP, 6 runs (96 to 104 atoms): 256 to 427 s each on 16 vCPUs (AMD EPYC, Intel Xeon).", "r²SCAN response to a field in VASP, 4 runs (96 to 104 atoms): 739 to 1,444 s each on 16 vCPUs (AMD EPYC, Intel Xeon).", "r²SCAN+rVV10 force constants in VASP, 4 runs (96 to 104 atoms): 453 to 1,129 s each on 16 vCPUs (AMD EPYC, Intel Xeon).", "r²SCAN+rVV10 elastic constants in VASP, 6 runs (96 to 104 atoms): 698 to 1,282 s each on 16 vCPUs (AMD EPYC, Intel Xeon).", "HSE06 levels in VASP, 4 runs (96 to 104 atoms): 159 to 341 s each on 16 vCPUs (AMD EPYC, Intel Xeon).", "r²SCAN optical spectrum in VASP, 4 runs (96 to 104 atoms): 460 to 995 s each on 16 vCPUs (AMD EPYC, Intel Xeon)."]}